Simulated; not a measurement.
{"formula": "La4IrTe2S", "space_group": "P2/m", "property": "relaxed structure and formation energy", "method": {"name": "r²SCAN+rVV10", "program": "dft"}, "notes": ["A learned potential took the relaxation's first steps, and DFT finished it. No distortion of lower symmetry was looked for, except any that an order of spins or orbitals brings, so the crystal may be unstable against one.", "The values with spin–orbit coupling rest on a further run, with no atom moved. All the others leave it out.", "The hull is built from a list of measured and predicted phases of these elements, in the same method. Most of those were relaxed by a learned potential and then loosely by DFT, which in a few left the potential's cell as it was.", "In our tests the cohesive energies of 22 transition metals missed by 0.4 eV per atom on average, and a compound carries its elements' errors in proportion.", "The states at the Fermi level are averaged over about 0.1 eV.", "A label such as La1 counts that element's sites, in the structure's order.", "The formation energy is relative to double hcp La, fcc Ir, trigonal Te and orthorhombic S₈.", "Our list of phases has no other structure of this formula, so none was compared."], "structure": {"cell": {"a": 7.62, "b": 4.264, "c": 7.873, "beta": 109.45}, "sites": [["La", "2m", 0.2603, 0, 0.778], ["La", "2n", 0.2192, 0.5, 0.2057], ["Ir", "1a", 0, 0, 0], ["Te", "1f", 0, 0.5, 0.5], ["Te", "1g", 0.5, 0, 0.5], ["S", "1e", 0.5, 0.5, 0]], "relaxed_in": "r²SCAN+rVV10", "before_relaxation": {"source": "a calculated one from the Alexandria database", "space_group": "P2/m", "cell": {"a": 7.59, "b": 4.298, "c": 7.866, "beta": 108.53}, "sites": [["La", "2m", 0.2564, 0, 0.782], ["La", "2n", 0.2267, 0.5, 0.2101], ["Ir", "1a", 0, 0, 0], ["Te", "1f", 0, 0.5, 0.5], ["Te", "1g", 0.5, 0, 0.5], ["S", "1e", 0.5, 0.5, 0]]}}, "values": {"formation_energy_eV_per_atom": -1.723, "energy_above_hull_meV_per_atom": 19, "cohesive_energy_eV_per_atom": 5.8, "band_gap_eV": 0.0, "states_at_fermi_level_per_eV_per_atom": 0.72, "unenhanced_sommerfeld_coefficient_mJ_per_K2_per_mol_of_atoms": 1.71, "density_g_per_cm3": 7.13, "volume_Å3_per_atom": 30.15, "magnetic_order": "none", "formation_energy_with_spin_orbit_eV_per_atom": -1.714, "band_gap_with_spin_orbit_eV": 0.0, "states_at_fermi_level_with_spin_orbit_per_eV_per_atom": 0.66, "dimensions_of_bonding": 3, "is_polar": false, "nearest_neighbours_Å": {"La–Ir": 2.86, "La–S": 2.97, "La–Te": 3.22}, "neighbours": {"La1": "2 S at 2.97 Å, 1 Ir at 3.05 Å and 3 Te (2 at 3.22 and 1 at 3.28 Å)", "La2": "2 Ir at 2.86 Å, 1 S at 3.08 Å, 3 Te (1 at 3.28 and 2 at 3.35 Å) and 1 La at 3.80 Å", "Ir": "6 La (4 at 2.86 and 2 at 3.05 Å) [octahedron, angles 83 to 97°]", "Te1": "6 La (4 at 3.22 and 2 at 3.28 Å)", "Te2": "6 La (2 at 3.28 and 4 at 3.35 Å)", "S": "6 La (4 at 2.97 and 2 at 3.08 Å)"}, "lowest_mixture_of_other_formulas": [{"formula": "La6IrTe5", "space_group": "C2/m", "share_of_atoms": 0.6, "formation_energy_eV_per_atom": -1.688, "structure_is_by_analogy": true}, {"formula": "LaS", "space_group": "Fm-3m", "share_of_atoms": 0.25, "formation_energy_eV_per_atom": -2.466, "structure_is_from": "the Materials Project"}, {"formula": "LaIr", "space_group": "P6_3/mmc", "share_of_atoms": 0.15, "formation_energy_eV_per_atom": -0.748, "structure_is_from": "Alexandria"}], "energy_above_that_mixture_meV_per_atom": 19}, "notes_on_the_results": {"notes": ["Through its 3 Te and 2 S, La1 shares edges with 8 La, and corners with 9 La (La–S/Te–La 82 to 180°). Through its 3 Te and 1 S, La2 shares edges with 5 La, and corners with 10 La (La–S/Te–La 79 to 180°). That count leaves out Ir.", "No lower state came from starting with parallel or opposed spins. The relaxation ended with a net 0.11 μB in its cell of 8 atoms, which counts as only a trace, so the final run had no spin."], "on_the_method": {"known_error": "On compounds with a large volume per atom in our tests, it missed measured formation enthalpies by 0.06 eV per atom and volumes by 1.7% on average. Its competing phases and elements may have used any of our builds. Put on one zero, their energies agreed within 0.13 meV per atom in nine of ten, but about one magnetic run in fifty ended in another state."}}, "run_times": {"relaxation_and_ground_state": ["The learned potential PET-MAD, first guess at the structure, which DFT may not use (8 atoms): 14 s on 4 vCPUs (AMD EPYC).", "r²SCAN+rVV10 single point, 3 runs (8 atoms): from 15 s (140 k-points, light settings) to 24 s (36 k-points, spin-polarised) on 4 vCPUs (AMD EPYC), summing to 55 s.", "r²SCAN+rVV10 single point, 9 runs: from 10 s (8 atoms, 140 k-points, spin-polarised, light settings) to 35 s (16 atoms, 70 k-points, spin-polarised, light settings) on 16 vCPUs (AMD EPYC), summing to 2.5 min.", "r²SCAN+rVV10 relaxation, 2 runs (8 atoms, 168 k-points, spin-polarised, 9 steps): 45 to 60 s each on 16 vCPUs (AMD EPYC).", "r²SCAN+rVV10 single point with band energies (8 atoms, 200 k-points, bands at 281 k-points): 17 s on 16 vCPUs (AMD EPYC).", "r²SCAN+rVV10 single point with density of states (8 atoms, 80 k-points, 640-point k-mesh for the density of states): 10 s on 16 vCPUs (AMD EPYC).", "r²SCAN+rVV10+SOC single point with density of states (8 atoms, 80 k-points, 640-point k-mesh for the density of states): 53 s on 16 vCPUs (AMD EPYC).", "Together these used 94 vCPU-minutes."]}}